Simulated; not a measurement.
{"formula": "MgZnMn4S8", "space_group": "I-4m2", "property": "band gap", "method": {"name": "HSE06, without phonons or spin–orbit coupling", "program": "dft", "known_error": "In our tests HSE06 left no gap in two magnets that are measured to have one of about 1 eV or more."}, "notes": ["The calculation keeps the crystal's symmetry, so it could miss a gap that needs orbitals or charges to order, or atoms to pair.", "The remaining notes are on the crystal's structure and ground state.", "Without a U, r²SCAN can turn an insulating sulfide or selenide with moments into a metal, as r²SCAN did GaV₄S₈ in our tests, though most such metals had no gap in HSE06 either.", "r²SCAN can give a metal moments that are too large, or that the real one lacks, and can choose the wrong order."], "caution": "The crystal's structure or ground state is in some doubt; see the notes after the results.", "structure": {"cell": {"a": 7.39, "c": 9.632}, "sites": [["Mg", "2a", 0, 0, 0], ["Zn", "2c", 0, 0.5, 0.25], ["Mn", "8i", 0.2504, 0, 0.3752], ["S", "8i", 0.2302, 0, 0.6204], ["S", "8i", 0.2759, 0, 0.1325]], "relaxed_in": "r²SCAN", "starting_structure": "a calculated one from the Materials Project"}, "values": {"band_gap_eV": 0.0}, "ground_state": {"method": "r²SCAN", "program": "dft", "energy_above_hull_meV_per_atom": 54, "band_gap_eV": 0.0, "magnetic_order": "antiferromagnetic", "kind_of_order_is_decided_in_this_method": false}, "notes_on_the_results": {"notes": ["The remaining notes are on the crystal's structure and ground state.", "The crystal's relaxation began in space group F-43m with 14 atoms in the primitive cell, and didn't keep that symmetry.", "Another structure of this formula, one from the Materials Project in space group I-4m2 too but with its atoms arranged differently, lies 11 meV per atom below the crystal.", "The magnetic order is undecided, since the lowest states are too close to rank with confidence.", "Against the structure on which the magnetic orders were first compared, the lowest one's relaxation strains the crystal by up to 5.8% and shifts atoms by up to 0.05 Å."]}, "run_times": {"this_property": ["HSE06 single point with band energies (14 atoms, 75 k-points, bands at 7 k-points, spin-polarised): 2.1 min on 16 vCPUs (AMD EPYC).", "HSE06 single point with band energies (14 atoms, 75 k-points, bands at 8 k-points, spin-polarised): 1.7 min on 32 vCPUs (AMD EPYC).", "PBEsol+U single point, 2 runs (14 atoms, 2×2×2 k-mesh, spin-polarised): 7 to 8 s each on 4 vCPUs (AMD EPYC).", "PBEsol+U search for the lowest filling of the orbitals (14 atoms, 2×2×2 k-mesh, spin-polarised, light settings): 6 s on 4 vCPUs (AMD EPYC).", "Together these used 88 vCPU-minutes."]}}